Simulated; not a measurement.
{"formula": "Ba2CaTeO6", "space_group": "Fm-3m", "property": "point defect", "of": {"defect": "Ba on Ca's site"}, "method": {"name": "HSE06 supercell at one k-point, with the atoms held where r²SCAN left them after a search in PBEsol, and corrected for its size", "program": "VASP 6.6.1, with our DFT code for the band gap and the permittivities, and pydefect 0.10.1 for the correction", "known_error": "This sort of defect wasn't checked systematically, but donors' levels deeper than 0.1 eV were 0.3 eV from measured ones on average, and anion vacancies' 0.5 eV; it binds localised holes less deeply than our study in r²SCAN, by up to 2 eV in the widest gaps."}, "notes": ["An electron that might trap itself beside it wasn't sought.", "The remaining notes are on the crystal's structure and ground state.", "The gap in r²SCAN is typically 20 to 30% too narrow, by our tests."], "caution": "Some of these results are doubtful; see the notes after them.", "values": {"stable_charges": null, "transition_levels": null}, "structure": {"cell": {"a": 8.409}, "sites": [["Ba", "8c", 0.25, 0.25, 0.25], ["Ca", "4a", 0, 0, 0], ["Te", "4b", 0.5, 0.5, 0.5], ["O", "24e", 0.2705, 0, 0]], "relaxed_in": "r²SCAN", "starting_structure": "a calculated one from the Materials Project"}, "ground_state": {"method": "r²SCAN", "program": "our DFT code", "energy_above_hull_meV_per_atom": 0, "magnetic_order": "none"}, "notes_on_the_results": {"notes": ["Charges from +2 to −2 were calculated, in a supercell of 60 atoms whose images lie 10.3 Å apart. There, at one mean-value k-point, away from Γ, VASP relaxed 17 defect structures with PBEsol, and then, with r²SCAN, the best at each charge that the defect held. A relaxation stops, often at its first step in the second functional, once it is predicted to gain under 4 meV more in the first or 8 meV in the second, and that gain is counted. One that runs out of steps may have up to 50 meV left. The size correction (after Kumagai and Oba) uses a static permittivity of 17.1.", "VASP then ran HSE06 on five of the defect's structures and on the perfect cell, with the atoms held. Those are the states that were stable in r²SCAN or might become so, and the hybrid hasn't tested any other charge. The valence-band top is the perfect cell's highest level, moved by r²SCAN's step from its k-point to the true top, and the gap of 5.2 eV is HSE06's by our DFT code. These values leave out spin–orbit coupling, which hardly changes the ground state's gap.", "Its levels in HSE06 aren't settled, since the study in r²SCAN, with self-interaction taken out, traps a hole on it, and the hybrid binds it less than that study does, and by under 0.6 eV if at all, on a structure from that study.", "Counting from the valence-band top, the study from r²SCAN's energies, in the same gap, has (+1/0) at 0.72 eV; (0/−2) at 4.63 eV. That study's energy at a charge of +1 isn't plain r²SCAN's, whose self-interaction tends to spread a carrier. The trapped hole's energy is taken from its orbital, as calculated in the same structure without that carrier. Not all of that study's levels are settled.", "These further numbers aren't settled. By HSE06's own states, at +2, +1, 0, −1 and −2, the metastable (+1/0) lies 0.35 eV above the valence-band top, (+2/0) lies 0.38 eV above the valence-band top and (0/−2) lies 0.71 eV below the conduction-band bottom."]}, "run_times": {"this_property": ["Our DFT code, HSE06 single point with band energies (10 atoms, 4×4×4 k-mesh, bands at 1 k-point): 30 s on 16 vCPUs (AMD EPYC).", "Our DFT code, r²SCAN single point with band energies (10 atoms, 5×5×5 k-mesh, bands at 4 k-points): 4 s on 4 vCPUs (AMD EPYC).", "Our DFT code, r²SCAN DFPT Γ-point phonons, permittivity and Born charges with their ground state (10 atoms, 4×4×4 k-mesh, further k-points of its own for the field's response): 63 s on 4 vCPUs (Intel Xeon Platinum 8488C).", "pydefect, finite-size charge corrections, 23 runs: 2 to 3 s each on 4 vCPUs, summing to 47 s.", "Its runs, timed or not, include those on the perfect crystal, and the semilocal search for the defect's structures."]}}